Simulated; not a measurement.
{"formula": "RuO2", "space_group": "P4_2/mnm", "property": "the electronic and static permittivities, Born charges and optical vibrations at Γ", "method": {"name": "the dielectric response, starting from the crystal as relaxed in B3LYP", "program": "our DFT code", "run_in": "B3LYP", "as_run": ["Our DFT code calculated the response to a field and the vibrations at Γ by perturbation theory in B3LYP, for the relaxed crystal, in its magnetic order. The force constants come from a coarser k-mesh than usual, on which soft polar vibrations come out too soft."], "by_quantity": ["birefringence: B3LYP, of the electrons alone, at long wavelengths; in size", "refractive index: B3LYP, of the electrons alone, at long wavelengths"], "in_general": "Perturbation theory gives the electronic permittivity and, except in most magnets, the Born charges. Where it can't take the ground state's functional, another stands in. Harmonic vibrations give the ions' part. Against measurements, r²SCAN's electronic permittivity was typically 5% off (HSE06's 2%), at worst 31% high or 66% low, and the top frequency 3%. Across 120 crystals, r²SCAN's static permittivity was typically 4% off below 20, and 21% above. Our DFT code gives the electrons' response and force constants. A repeat uses VASP. Our own scripts take slopes where runs give only forces or Berry phases, impose symmetry and sum rules, find the modes, and apply Gonze and Lee's formulas."}, "notes": ["Our DFT code calculated the response to a field and the vibrations at Γ by perturbation theory in B3LYP, for the relaxed crystal, in its magnetic order. The force constants come from a coarser k-mesh than usual, on which soft polar vibrations come out too soft."], "values": {"electronic_permittivity": 12.28, "static_permittivity": 24.2, "refractive_index": 3.504, "birefringence": 0.088, "lowest_optical_vibration_at_Γ_in_cm⁻¹": 173, "highest_vibration_at_Γ_without_the_longitudinal_shift_in_cm⁻¹": 756, "highest_vibration_at_Γ_with_the_longitudinal_shift_in_cm⁻¹": 756}, "structure": {"cell": {"a": 4.546, "c": 3.128}, "sites": [["Ru", "2a", 0, 0, 0], ["O", "4f", 0.3039, 0.3039, 0]], "relaxed_in": "B3LYP", "starting_structure": "a measured one from the Crystallography Open Database"}, "notes_on_the_results": {"notes": ["Electronic permittivity ε∞, with the ions held: 12.48 in the plane of a and b and 11.87 along c, with a mean of 12.28. Well below the gap and above the vibrations, the mean gives a refractive index of 3.504, and the birefringence is 0.088, with the lower index for a field along c.", "Born charges in e, as means over directions: Ru +5.92 (principal values +3.44, +6.42 and +7.91), O −2.96 (principal values −4.77, −3.21 and −0.90).", "Static permittivity, with the ions free and the cell held: 24.4 in the plane of a and b and 23.8 along c, with a mean of 24.2. Of the 11.9 that the ions add to the mean, 3.99 comes from the vibration at 464 cm⁻¹ (kinetic energy 76% O and 24% Ru), 3.86 from that at 609 cm⁻¹ (88% O and 12% Ru) and 2.79 from that at 297 cm⁻¹ (97% Ru). The polar vibrations' mean frequency, weighted by what each adds and taken over inverse squares, is 415 cm⁻¹.", "Optical vibrations at Γ, without the longitudinal shift, in cm⁻¹: 173, 188, 297* (×2), 380* (×2), 407, 464*, 534 (×2), 566, 609* (×2), 677, 756. Those marked * are infrared-active. The lowest one's kinetic energy is 95% Ru, and the highest one's 100% O. With the field that a long polar wave brings, the polar vibrations reach 752 cm⁻¹ at most, so the highest frequency is still the 756 of one that isn't polar."]}, "run_times": {"this_calculation": ["Our DFT code, B3LYP DFPT Γ-point phonons with their ground state (6 atoms, 175 k-points, spin-polarised): 6.0 min on 16 vCPUs (AMD EPYC).", "Our DFT code, B3LYP single point (6 atoms, 175 k-points, spin-polarised): 3.3 min on 16 vCPUs (AMD EPYC).", "Our DFT code, B3LYP DFPT permittivity and Born charges with their ground state (6 atoms, 175 k-points, spin-polarised): 5.0 min on 16 vCPUs (Intel Xeon).", "Our DFT code, B3LYP DFPT permittivity and Born charges with their ground state (6 atoms, 512 k-points, spin-polarised): 5.6 min on 32 vCPUs (AMD EPYC).", "Together these used 6.8 vCPU-hours."]}}